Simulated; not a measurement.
{"formula": "YNiSb", "space_group": "F-43m", "property": "a calculation that gave no result", "of": "relaxed structure and ground state", "method": {"name": "r²SCAN", "program": "VASP 6.6.1", "in_general": "The crystal is relaxed with density functional theory in VASP, a plane-wave PAW code, using r²SCAN, a meta-GGA functional, with spin. DFT starts from a learned potential's guess (PET-MAD or PET-OMat) where that lies near the starting structure, and from the starting structure too where the guess goes far. A few collinear magnetic orders are tried wherever a moment survives, and the relaxation keeps the starting symmetry unless such an order lowers it. All this is at 0 K, for perfectly ordered crystals, without zero-point energy, spin–orbit coupling, a Hubbard U or long-range dispersion forces. VASP gives the energies, forces and stresses, and our own optimiser moves the atoms and the cell, with the stress corrected for the finite cutoff."}, "notes": ["Its times may leave out other runs that it had begun."], "structure": {"relaxed_in": null, "starting_structure": "a measured one from the Crystallography Open Database", "before_relaxation": {"space_group": "F-43m", "cell": {"a": 6.312}, "sites": [["Y", "4a", 0, 0, 0], ["Ni", "4c", 0.25, 0.25, 0.25], ["Sb", "4b", 0.5, 0.5, 0.5]]}}, "notes_on_the_results": {"notes": ["The structure did not settle into a minimum."]}, "run_times": {"this_calculation": ["VASP, r²SCAN single point (3 atoms, 4×4×4 k-mesh, spin-polarised, light settings): 32 s on 4 vCPUs (Intel Xeon).", "The learned potential PET-OMat, finite-difference Hessian to precondition DFT's relaxation (3 atoms): 4 s on 4 vCPUs (AMD EPYC).", "VASP, r²SCAN relaxation, unconverged (3 atoms, 6×6×6 k-mesh, 26 steps): 14 min on 4 vCPUs (Intel Xeon).", "Together these used 59 vCPU-minutes."]}}